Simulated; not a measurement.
{"fragment": "P", "formula": "P", "face": "tetragonal MoSi₂(112)", "about": "Part of a network of reactions for the thermal atomic layer deposition of MoSi2 on itself. The slab was cut from the crystal at rev-vdW-DF2's lattice (a = 3.215, c = 7.867 Å), and is 8.3 Å thick, with its lowest 57% of atoms held and Si outermost. In rev-vdW-DF2 it had the lowest surface energy of 19 endings of 9 low-index faces that aren't polar, each in its smallest cell, at chemical potentials midway between those of the film's equilibria with its two neighbouring solids. In rev-vdW-DF2's tests of this slab with Cl, CO and an adatom, a finer k-mesh than the energies' moved an energy of adsorption by up to 0.02 eV (1.8%), a wider cell (where the site was the same) by 0.03 eV (2.3%), and more held layers by 0.09 eV (7.4%), where the percentages are of those energies' mean size. Its outer atoms shift off their symmetric places, in patterns that lie within 0.02 eV a cell of one another. The film is taken to be this form of the crystal, though it may grow in another, or be amorphous.", "method": "Plane-wave PAW DFT. rev-vdW-DF2 made the structures and vibrations, from starts that learned potentials proposed, and r²SCAN+rVV10, optB88-vdW and RPBE are single points on those structures. optB88-vdW is close kin to rev-vdW-DF2, so their agreement shows little, and RPBE has no dispersion, so it binds large fragments too weakly. A star marks what is adsorbed. Each fragment is alone in its cell on a clean face, where a film that grows is crowded and rough. Energies are electronic, with no zero-point energy unless they say so. The slab is Mo24Si60, with its lowest 48 atoms held, in a cell of 1.24 nm² by 22.5 Å, with a dipole correction. Its k-mesh is 2×2 shifted for structures and 3×3 for energies, which are extrapolated from a Gaussian smearing of 0.2 eV. Each energy had a search for lower electronic states. rev-vdW-DF2's also tested for a magnet, and the other methods have spin only where it found one. Free molecules and solids were relaxed in rev-vdW-DF2 too, in cells and meshes of their own, and each method has one cutoff for them and the slab. Atoms count as bonded within 1.22 times the sum of their covalent radii plus 0.1 Å, and hollows of different stacking aren't told apart. Wavenumbers are with the slab held still, so by the reduced mass the stretch of a bond to one of its atoms is too low, by up to about half where that atom is much the lighter.", "search": "The learned potential PET-MAD relaxed 32 starts, which were made by docking it at random sites. Another learned potential relaxed 48 more starts. DFT relaxed 3 of the proposed structures.", "known_errors": ["Against 9 binding energies of H, O and small molecules on Ru, Rh and Ir, derived from measurements, the mean absolute error was 0.33 eV (29% of the mean size) in rev-vdW-DF2, 0.49 (43%) in r²SCAN+rVV10, 0.33 (29%) in optB88-vdW and 0.29 (25%) in RPBE. In rev-vdW-DF2, all of them were too strong. RPBE's error is mostly that of NH₃ and two alkanes, which it binds too weakly or not at all. In rev-vdW-DF2, 7 differences between them of over 0.2 eV (0.61 on average) were 25% off, and 100% had the right sign. So rev-vdW-DF2 missed our pass mark (0.2 eV and 25%, with differences under 50% off and 85% right in sign). Trends between faces are barely tested. No measured case had a halogen, a precursor or a large ligand, or was on Mo or a compound.", "No measured case had B, Si, P, a bare cluster or a C–C scission, and the error in an energy of formation grows with each atom.", "A random 75 early fragments were searched again, about three times as hard and from another seed. In rev-vdW-DF2 that found a state over 0.1 eV lower (3% of a mean formation energy) in 6 of them, by at most 0.8 eV. The larger ones among them had had about 50 to 65 starts on PET-MAD, where later ones have 112."], "formation_energy_eV": {"reaction": "PH3(g) → P* + 1.5 H2(g)", "rev-vdW-DF2": -1.13, "r²SCAN+rVV10": -1.16, "optB88-vdW": -1.1, "RPBE": -0.8, "range": "0.36 eV, 34% of their mean size (0.06 eV without RPBE)", "signs": "agree"}, "in_rev-vdW-DF2": {"bonded": "P to 1 Mo and 2 Si", "bonds_to_the_slab_Å": {"P1–Si(s)": [2.2, 2.24], "P1–Mo(s)": [2.62]}, "bader_charge_e": -1.05, "work_function_eV": {"clean": 4.58, "with_it": 4.62}, "d_band_centre_of_the_bonded_atoms_when_clean_eV": -0.28, "largest_move_of_a_slab_atom_Å": 0.53, "wavenumbers_cm-1": "180 300 343", "poses_and_their_eV_above_it_on_the_structures_mesh": [["P to 1 Mo and 2 Si", 0.0], ["P to 1 Mo and 4 Si", 0.49]], "structure_Å": "P1 0.00 0.00 1.14; Mo(s) 0.05 -1.31 -1.13; Si(s) -0.92 1.24 -0.43; Si(s) 1.98 0.17 0.11"}, "doubts": ["Some of these results are doubtful; see the notes after them."], "notes_on_the_results": {"doubts": ["It moves distant atoms of the slab by up to 0.44 Å, so its energy may include a change of the face itself."]}, "run_times": ["a search for a fragment's poses with the learned potential PET-MAD (85 atoms): 68 s on 16 vCPUs (AMD EPYC).", "relaxations with a learned potential, and not DFT (85 atoms): 7 s on one shared H100.", "rev-vdW-DF2 relaxation of a slab, 4 runs (84 to 85 atoms): 23 to 92 s each on 16 vCPUs (AMD EPYC).", "rev-vdW-DF2 single point on a slab, with a search for lower electronic states, 3 runs (84 to 85 atoms): 14 to 229 s each on 16 vCPUs (AMD EPYC).", "r²SCAN+rVV10 single point on a slab, with a search for lower electronic states, 2 runs (84 to 85 atoms): 67 to 106 s each on 16 vCPUs (AMD EPYC).", "optB88-vdW single point on a slab, with a search for lower electronic states, 2 runs (84 to 85 atoms): 36 to 38 s each on 16 vCPUs (AMD EPYC).", "RPBE single point on a slab, with a search for lower electronic states, 2 runs (84 to 85 atoms): 15 to 28 s each on 16 vCPUs (AMD EPYC).", "rev-vdW-DF2 force constants of an adsorbate by finite differences in the DFT code (85 atoms): 91 s on 16 vCPUs (AMD EPYC)."]}